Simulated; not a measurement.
{"material": "Mo2C", "space_group": "Pbcn (60)", "method": "Plane-wave PAW DFT in our DFT code, on a perfect, fully ordered crystal, which may really be disordered, or stable only at another pressure or temperature. The main method, r²SCAN, relaxed it at 0 K within its space group, and searched its primitive cell for a lower electronic or magnetic state. Its Fermi surface is in r²SCAN, PBEsol, LAK (the meta-GGA of Lebeda, Aschebrock and Kümmel), HSE06 and r²SCAN with spin–orbit coupling, all from that structure and any moments, with no further search. Spin–orbit coupling is left out unless it's named. The interpolated bands were cut into sheets at a row of energies, for a thermal mean at 295 K, and Chambers's formula was summed over the electrons' semiclassical orbits on them, without magnetic breakdown. Except in any section on phonons, the scattering isn't calculated. Every state is assumed to have either the same mean free path λ or the same relaxation time, whose size then cancels from the weak-field Hall coefficient. In r²SCAN, PBEsol, LAK, HSE06 and r²SCAN with spin–orbit coupling the sheets are the program's coarser ones, since the run with the usual ones failed. The Hall tensors for assumed scattering in r²SCAN, PBEsol, LAK, HSE06 and r²SCAN with spin–orbit coupling, at 295 K, and any bands' parts of them, come instead from further runs, in which our own code summed the weak-field limit of Chambers's formula over the sheets' triangles, with no orbits. Those sheets were cut at the usual accuracy, though in PBEsol, LAK and HSE06 without the program's optional refinement.", "definitions": "The Hall tensor R is that of E = (R B) × J, and is negative for electrons. Its mean is a third of its trace. The Hall density is 1/|eR|, from that mean, and counts the carriers only for a single round pocket. ρλ is the resistivity times an equal path, and its mean is that of the mean conductivity. The Hall mobility is the size of the mean R over the mean resistivity, so in an anisotropic metal it mixes directions. It's left out where the anisotropy is extreme, or puts it above the mobility for every choice of axes. The ballistic conductance is per area of the named plane. x lies along a, y in the plane of a and b, and z at right angles to both.", "tests": "Our tests, as shares of a Hall tensor's largest component (or of 0.5e-10 m³/C, if that is more), for assumed scattering: in the main method, finer meshes and sheets moved about 4,000 metals' tensors at 0 K by a median 0.3%, about one in 100 by over 10%, and the worst by 56%. Our own sum over the triangles stands in for the orbits where the usual sheets failed, where ρλ differs over tenfold between directions, or where the tensors at 0 and 295 K lie very far apart. In PBEsol, VASP with BoltzTraP2 repeated 131 cells of up to 8 atoms within a median 2.5% for equal paths and 5% for equal times, though a tenth were over about 20% off, and the worst 73%. The finer settings moved the mean transverse magnetoresistance at 100 T nm by a median 0.3% of itself and up to 20%, where it's over 0.001%. HSE06's k-mesh is twice as coarse as the others', and neither it nor the phonons' meshes were tested.", "lab_check": "Our Hall coefficients missed their lab check, which was fixed beforehand for equal paths. In 15 nonmagnetic compounds at room temperature, two of them silicides and none an aluminide, the main method's differed from the measured ones by a median 59%, with one sign wrong, and 5 of 14 elements' signs were wrong too. For equal times the compounds' differed by 57%, with no sign wrong. With the phonons' own scattering they differed by 39%, with no sign wrong, in the 14 that gave a value. Most of the measurements are of films or were read off figures, and three doubtful ones were left out. Other studies of three of our worst misses, which we looked for only afterwards, differ from those used by up to tenfold and lie nearer to ours, so these figures may overstate our errors up to twofold.", "doubts": ["Some of these results are doubtful; see the notes after them."], "with_the_phonons'_scattering": "Its phonons weren't calculated, so its stability is unchecked too.", "Hall_coefficient_at_295_K_for_assumed_scattering_1e-10_m3_C": {"r²SCAN": {"equal_mean_free_paths": {"field along a": -3.14, "field along b": 1.29, "field along c": -1.29, "mean": -1.05}, "equal_relaxation_times": {"field along a": -3.52, "field along b": 0.017, "field along c": -2.65, "mean": -2.05}}, "PBEsol": {"equal_mean_free_paths": {"field along a": -2.97, "field along b": 1.19, "field along c": -1.25, "mean": -1.01}, "equal_relaxation_times": {"field along a": -3.39, "field along b": 0.005, "field along c": -2.66, "mean": -2.02}}, "LAK": {"equal_mean_free_paths": {"field along a": -3.31, "field along b": 1.34, "field along c": -1.08, "mean": -1.02}, "equal_relaxation_times": {"field along a": -3.64, "field along b": 0.033, "field along c": -2.55, "mean": -2.05}}, "HSE06": {"equal_mean_free_paths": {"field along a": -3.52, "field along b": 1.32, "field along c": -0.825, "mean": -1.01}, "equal_relaxation_times": {"field along a": -3.62, "field along b": 0.195, "field along c": -2.26, "mean": -1.9}}, "r²SCAN with spin–orbit coupling": {"equal_mean_free_paths": {"field along a": -3.36, "field along b": 1.23, "field along c": -1.53, "mean": -1.22}, "equal_relaxation_times": {"field along a": -3.72, "field along b": -0.134, "field along c": -3.01, "mean": -2.29}}}, "its_mean_for_equal_paths": {"sign": "All 5 methods with a value have it negative, though they share that assumption.", "range_across_methods_1e-10_m3_C": 0.21, "as_percent_of_their_mean_size": 20.0}, "from_that_mean": {"r²SCAN": {"sign": "as of electrons", "Hall_density_1e22_per_cm3": 5.97, "Hall_density_per_atom": 0.74, "Hall_mobility_for_each_nm_of_path_cm2_V_s": 0.985}, "PBEsol": {"sign": "as of electrons", "Hall_density_1e22_per_cm3": 6.19, "Hall_density_per_atom": 0.768, "Hall_mobility_for_each_nm_of_path_cm2_V_s": 0.955}, "LAK": {"sign": "as of electrons", "Hall_density_1e22_per_cm3": 6.14, "Hall_density_per_atom": 0.762, "Hall_mobility_for_each_nm_of_path_cm2_V_s": 0.955}, "HSE06": {"sign": "as of electrons", "Hall_density_1e22_per_cm3": 6.17, "Hall_density_per_atom": 0.766, "Hall_mobility_for_each_nm_of_path_cm2_V_s": 0.936}, "r²SCAN with spin–orbit coupling": {"sign": "as of electrons", "Hall_density_1e22_per_cm3": 5.12, "Hall_density_per_atom": 0.635, "Hall_mobility_for_each_nm_of_path_cm2_V_s": 1.11}}, "by_band_in_r²SCAN_for_equal_paths": {"about": "The bands near the Fermi level, upwards in energy, but for those with next to no part. Two that a screw axis sticks together on a face of the zone count as one.", "bands": [{"percent_of_the_conductivity": 1.0, "part_of_the_mean_Hall_coefficient_1e-10_m3_C": 0.212}, {"percent_of_the_conductivity": 50.2, "part_of_the_mean_Hall_coefficient_1e-10_m3_C": 1.82}, {"percent_of_the_conductivity": 41.8, "part_of_the_mean_Hall_coefficient_1e-10_m3_C": -2.46}, {"percent_of_the_conductivity": 7.0, "part_of_the_mean_Hall_coefficient_1e-10_m3_C": -0.619}]}, "magnetoresistance": {"about": "The rise of the resistivity in a field, in % and to no finer than 0.001, for equal paths. It depends only on the field times the path. A mean is over fields and currents along x, y and z. These values have no lab check.", "transverse_mean": {"r²SCAN": {"100 T nm": 3.1, "1000 T nm": 61.0}, "PBEsol": {"100 T nm": 3.1, "1000 T nm": 62.0}, "LAK": {"100 T nm": 3.1, "1000 T nm": 62.0}, "HSE06": {"100 T nm": 2.9, "1000 T nm": 60.0}, "r²SCAN with spin–orbit coupling": {"100 T nm": 3.2, "1000 T nm": 64.0}}, "longitudinal_mean": {"r²SCAN": {"100 T nm": 1.6, "1000 T nm": 26.0}, "PBEsol": {"100 T nm": 1.6, "1000 T nm": 27.0}, "LAK": {"100 T nm": 1.6, "1000 T nm": 26.0}, "HSE06": {"100 T nm": 1.4, "1000 T nm": 24.0}, "r²SCAN with spin–orbit coupling": {"100 T nm": 1.4, "1000 T nm": 24.0}}, "in_r²SCAN_at_100_T_nm": {"field along x": {"current along x": 1.5, "current along y": 3.6, "current along z": 2.6}, "field along y": {"current along x": 4.1, "current along y": 2.0, "current along z": 2.4}, "field along z": {"current along x": 3.2, "current along y": 2.6, "current along z": 1.3}}}, "Fermi_surface": {"r²SCAN": {"rho_lambda_1e-16_ohm_m2": {"along a": 9.6, "along b": 13.9, "along c": 9.42, "mean": 10.6}, "mean_speed_1e5_m_s": 4.67, "ballistic_conductance_1e15_S_m2": {"(001)": 0.751, "(100)": 0.736, "(010)": 0.584, "(110)": 0.701, "(101)": 0.759, "(011)": 0.695, "(111)": 0.726}}, "PBEsol": {"rho_lambda_1e-16_ohm_m2": {"along a": 9.5, "along b": 13.8, "along c": 9.43, "mean": 10.6}, "mean_speed_1e5_m_s": 4.46, "ballistic_conductance_1e15_S_m2": {"(001)": 0.752, "(100)": 0.741, "(010)": 0.589, "(110)": 0.706, "(101)": 0.764, "(011)": 0.697, "(111)": 0.731}}, "LAK": {"rho_lambda_1e-16_ohm_m2": {"along a": 9.65, "along b": 13.9, "along c": 9.41, "mean": 10.7}, "mean_speed_1e5_m_s": 4.72, "ballistic_conductance_1e15_S_m2": {"(001)": 0.751, "(100)": 0.735, "(010)": 0.582, "(110)": 0.699, "(101)": 0.756, "(011)": 0.694, "(111)": 0.723}}, "HSE06": {"rho_lambda_1e-16_ohm_m2": {"along a": 9.74, "along b": 14.0, "along c": 9.62, "mean": 10.8}, "mean_speed_1e5_m_s": 5.53, "ballistic_conductance_1e15_S_m2": {"(001)": 0.734, "(100)": 0.724, "(010)": 0.572, "(110)": 0.692, "(101)": 0.745, "(011)": 0.682, "(111)": 0.715}}, "r²SCAN with spin–orbit coupling": {"rho_lambda_1e-16_ohm_m2": {"along a": 9.99, "along b": 14.1, "along c": 9.66, "mean": 10.9}, "mean_speed_1e5_m_s": 4.54, "ballistic_conductance_1e15_S_m2": {"(001)": 0.729, "(100)": 0.709, "(010)": 0.571, "(110)": 0.678, "(101)": 0.736, "(011)": 0.679, "(111)": 0.704}}}, "at_0_K": {"Hall_coefficient_1e-10_m3_C": {"r²SCAN": {"equal_mean_free_paths": {"field along a": -3.78, "field along b": 1.37, "field along c": -0.529, "mean": -0.981}, "equal_relaxation_times": {"field along a": -3.6, "field along b": 0.105, "field along c": -2.44, "mean": -1.98}}}, "largest_change_of_a_component_with_finer_meshes_and_sheets_in_r²SCAN": {"equal_mean_free_paths": {"1e-10_m3_C": 0.009, "percent_of_the_largest_component": 0.2}, "equal_relaxation_times": {"1e-10_m3_C": 0.009, "percent_of_the_largest_component": 0.3}}}, "copper_calculated_likewise": {"Hall_coefficient_at_295_K_1e-10_m3_C": {"with_the_phonons'_scattering": {"r²SCAN": -0.399, "PBEsol": -0.389, "RPBE": -0.477}, "equal_mean_free_paths": {"r²SCAN": -0.357, "PBEsol": -0.358, "LAK": -0.35, "HSE06": -0.375}, "equal_relaxation_times": {"r²SCAN": -0.452, "PBEsol": -0.453, "LAK": -0.444, "HSE06": -0.472}}, "transverse_magnetoresistance_at_100_T_nm_percent": {"r²SCAN": 0.027, "PBEsol": 0.027, "LAK": 0.027, "HSE06": 0.028}}, "structure_in_r²SCAN": {"conventional_cell": {"lengths_A": [4.7234, 6.0521, 5.2096], "angles_deg": [90.0, 90.0, 90.0]}, "primitive_vectors_A": [[4.7234, 0.0, 0.0], [0.0, 6.0521, 0.0], [0.0, 0.0, 5.2096]], "fractional_sites": [["Mo", 0.2453, 0.1221, 0.0796], ["Mo", 0.2547, 0.3779, 0.5796], ["Mo", 0.7547, 0.1221, 0.4204], ["Mo", 0.7453, 0.3779, 0.9204], ["Mo", 0.7547, 0.8779, 0.9204], ["Mo", 0.7453, 0.6221, 0.4204], ["Mo", 0.2453, 0.8779, 0.5796], ["Mo", 0.2547, 0.6221, 0.0796], ["C", 0.0, 0.3776, 0.25], ["C", 0.5, 0.1224, 0.75], ["C", 0.0, 0.6224, 0.75], ["C", 0.5, 0.8776, 0.25]]}, "notes_on_the_results": {"doubts": ["In HSE06 the program warned of a possible lower state, with a gap or unpaired spins, though true metals can get that warning too. None was searched for.", "In r²SCAN its bands' parts of the mean Hall coefficient for equal paths nearly cancel, so unequal scattering could change even its sign."]}, "run_times": ["r²SCAN relaxation of the crystal, with a search for lower electronic states, in our DFT code (12 atoms): 120 s on 32 vCPUs (AMD EPYC).", "r²SCAN Fermi sheets at 295 K, with their orbits in a magnetic field, in our DFT code, in which at least one calculation stopped for want of memory: 52 s on 16 vCPUs (AMD EPYC 9R45).", "r²SCAN Fermi sheets at 295 K, with their orbits in a magnetic field, in our DFT code (12 atoms): 83 s on 16 vCPUs (AMD EPYC).", "r²SCAN Fermi sheets at 0 K, with their orbits in a magnetic field, in our DFT code, 2 runs (12 atoms): 76 to 95 s each on 16 vCPUs (AMD EPYC, Intel Xeon).", "PBEsol Fermi sheets at 295 K, with their orbits in a magnetic field, in our DFT code, in which at least one calculation stopped for want of memory: 42 s on 16 vCPUs (AMD EPYC 9R45).", "PBEsol Fermi sheets at 295 K, with their orbits in a magnetic field, in our DFT code (12 atoms): 96 s on 16 vCPUs (Intel Xeon).", "LAK Fermi sheets at 295 K, with their orbits in a magnetic field, in our DFT code, in which at least one calculation stopped for want of memory: 67 s on 16 vCPUs (AMD EPYC).", "LAK Fermi sheets at 295 K, with their orbits in a magnetic field, in our DFT code (12 atoms): 105 s on 16 vCPUs (AMD EPYC 9755).", "HSE06 Fermi sheets at 295 K, with their orbits in a magnetic field, in our DFT code, in which at least one calculation stopped for want of memory: 294 s on 16 vCPUs (Intel Xeon).", "HSE06 Fermi sheets at 295 K, with their orbits in a magnetic field, in our DFT code (12 atoms): 187 s on 16 vCPUs (Intel Xeon).", "r²SCAN with spin–orbit coupling Fermi sheets at 295 K, with their orbits in a magnetic field, in our DFT code, in which at least one calculation stopped for want of memory: 289 s on 16 vCPUs (AMD EPYC).", "r²SCAN with spin–orbit coupling Fermi sheets at 295 K, with their orbits in a magnetic field, in our DFT code (12 atoms): 147 s on 16 vCPUs (Intel Xeon).", "r²SCAN Fermi sheets at 295 K, for the sum over their triangles, in our DFT code (12 atoms): 468 s on 16 vCPUs (Intel Xeon).", "PBEsol Fermi sheets at 295 K, for the sum over their triangles, in our DFT code (12 atoms): 113 s on 16 vCPUs (Intel Xeon).", "LAK Fermi sheets at 295 K, for the sum over their triangles, in our DFT code (12 atoms): 63 s on 16 vCPUs (AMD EPYC).", "HSE06 Fermi sheets at 295 K, for the sum over their triangles, in our DFT code (12 atoms): 175 s on 16 vCPUs (Intel Xeon).", "r²SCAN with spin–orbit coupling Fermi sheets at 295 K, for the sum over their triangles, in our DFT code, 2 runs (12 atoms): 108 to 1,294 s each on 16 vCPUs (AMD EPYC, Intel Xeon)."]}